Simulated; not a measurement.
{"formula": "KV2O4(IO3)3", "space_group": "Ima2", "property": "relaxed structure and ground state", "method": {"name": "PBEsol", "program": "dft", "in_general": "The crystal is relaxed with density functional theory in a plane-wave PAW code, using PBEsol, a GGA functional, with spin. DFT starts from a learned potential's guess (PET-MAD or PET-OMat) where that lies near the starting structure, and from the starting structure too where the guess goes far. A few collinear magnetic orders are tried wherever a moment survives, and the relaxation keeps the starting symmetry unless such an order lowers it. All this is at 0 K, for perfectly ordered crystals, without zero-point energy, spin–orbit coupling, a Hubbard U or long-range dispersion forces."}, "structure": {"cell": {"a": 13.777, "b": 10.19, "c": 7.87}, "sites": [["K", "4b", 0.25, 0.1059, 0.0022], ["V", "8c", 0.1285, 0.0187, 0.4576], ["I", "4b", 0.25, 0.7277, 0.2128], ["I", "8c", 0.0087, 0.2506, 0.2215], ["O", "4a", 0, 0, 0.5086], ["O", "4b", 0.25, 0.5173, 0.8779], ["O", "4b", 0.25, 0.6574, 0.4247], ["O", "8c", 0.0337, 0.1582, 0.9134], ["O", "8c", 0.0996, 0.1128, 0.2536], ["O", "8c", 0.0993, 0.6545, 0.788], ["O", "8c", 0.1487, 0.6197, 0.1306], ["O", "8c", 0.152, 0.1427, 0.5812]], "relaxed_in": "PBEsol", "starting_structure": "a measured one from the Crystallography Open Database", "before_relaxation": {"space_group": "Ima2", "cell": {"a": 14.136, "b": 10.201, "c": 8.064}, "sites": [["K", "4b", 0.25, 0.1102, 0], ["V", "8c", 0.1285, 0.0163, 0.4576], ["I", "4b", 0.25, 0.7178, 0.2138], ["I", "8c", 0.0088, 0.2446, 0.2306], ["O", "4a", 0, 0, 0.5167], ["O", "4b", 0.25, 0.5158, 0.8722], ["O", "4b", 0.25, 0.6489, 0.4195], ["O", "8c", 0.0384, 0.1574, 0.9034], ["O", "8c", 0.0968, 0.111, 0.2551], ["O", "8c", 0.0973, 0.6564, 0.8021], ["O", "8c", 0.1522, 0.6196, 0.1287], ["O", "8c", 0.1542, 0.1411, 0.5747]]}}, "values": {"volume_Å3_per_atom": 14.54, "density_g_per_cm3": 4.39, "formation_energy_eV_per_atom": -1.257, "band_gap_eV": 1.42, "least_direct_gap_eV": 1.42, "magnetic_order": "none"}, "measured": ["Measured at an unlisted temperature: a = 14.136 Å, b = 10.201 Å and c = 8.064 Å (Sun et al., Journal of the American Chemical Society, 2011; COD 4105915). The relaxed volume is 5.0% smaller. In the measured cell, the relaxed fractional coordinates put every atom within 0.12 Å of its measured place. One I atom's 3 nearest O in the measured crystal lie at a mean of 1.83 Å, and in the relaxed one the same atoms lie at a mean of 1.87 Å. Either the calculation or the measurement may be at fault, since published coordinates are often much less sure than the cell."], "notes_on_the_results": {"notes": ["Relaxed KV₂O₄(IO₃)₃: space group Ima2, 38 atoms in the primitive cell, 14.54 Å³ per atom, 4.39 g/cm³", "Neighbours: K has 8 O at 2.75 to 3.21 Å [2 more O at 3.60 Å]. V has 6 O (1 at 1.63, 4 at 1.82 to 1.98 and 1 at 2.25 Å) [VO₆ octahedron, uneven bonds, angles 79 to 100°]. I1 has 5 O (1 at 1.81, 2 at 1.89 and 2 at 2.47 Å) [IO₃ trigonal pyramid]. I2 has 3 O (1 at 1.81, 1 at 1.86 and 1 at 1.90 Å) [IO₃ trigonal pyramid]. O1 has 2 V at 1.82 Å (155° apart). O2 has 2 V at 1.83 Å (133° apart) and 1 K at 3.21 Å. O3 has 1 I at 1.81 Å and 1 K at 2.75 Å. O4 has 1 I at 1.81 Å and 1 K at 3.11 Å. O5 has 1 I at 1.90 Å, 1 V at 1.91 Å (I–O–V 128°) and 1 K at 2.87 Å. O6 has 2 I at 1.86 and 2.47 Å and 1 V at 2.25 Å. O7 has 1 I at 1.89 Å and 1 V at 1.98 Å (I–O–V 139°). O8 has 1 V at 1.63 Å and 1 K at 2.96 Å. The shortest V–V distance is 3.35 Å.", "Formation energy: −1.257 eV per atom, from bcc K (space group Im-3m), bcc V (space group Im-3m), solid I₂ (space group Cmce) and O₂ molecules.", "Magnetism: no moments survive from a start with parallel spins.", "Band gap (PBEsol): 1.42 eV, direct, at the zone-boundary point k = (1, 0, 0). Here k is in the reciprocal axes of the conventional cell."]}, "run_times": {"this_calculation": ["The learned potential PET-OMat, first guess at the structure, which DFT may not use (38 atoms): 9 s on 4 vCPUs (Intel Xeon).", "PBEsol single point, 2 runs (38 atoms): 36 s (72 k-points) and 1.8 min (3×3×3 k-mesh, spin-polarised) on 4 vCPUs (AMD EPYC).", "PBEsol relaxation (38 atoms, 3×3×3 k-mesh, 8 steps): 18 s on 16 vCPUs (AMD EPYC).", "PBEsol single point with band energies (38 atoms, 3×3×3 k-mesh, bands at 35 k-points): 17 s on 16 vCPUs (AMD EPYC).", "PBEsol single point with band energies (38 atoms, 3×3×3 k-mesh, bands at 4 k-points): 24 s on 4 vCPUs (AMD EPYC).", "Together these used 21 vCPU-minutes."]}}